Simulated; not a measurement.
{"formula": "CsOH", "space_group": "Pnma", "property": "elastic stiffness", "method": {"name": "r²SCAN, from the stresses under strains of about 1% with the atoms relaxed, at 0 K", "program": "dft", "known_error": "In our tests of r²SCAN on semiconductors and insulators without moments, the bulk modulus was typically 6% from the measured one (167 crystals), and the shear modulus 4%, mostly too high (57)."}, "notes": ["The constants are the independent ones, in Voigt's notation, with x along a and y in the plane of a and b.", "The first three moduli are a polycrystal's, as Hill's means of Reuss's and Voigt's bounds, and they give the sound speeds and the Debye temperature. The hydrostatic bulk modulus is a single crystal's, in the limit of zero pressure. The minimum conductivity is Cahill's estimate of what vibrations alone would carry in the same solid fully disordered, at high temperature, and isn't the crystal's.", "An elastically stable crystal can still have unstable vibrations.", "The remaining notes are on the crystal's structure and ground state.", "The gap in r²SCAN is typically 20 to 30% too narrow, by our tests."], "structure": {"cell": {"a": 4.502, "b": 4.332, "c": 11.414}, "sites": [["Cs", "4c", 0.2466, 0.25, 0.1117], ["O", "4c", 0.222, 0.25, 0.844], ["H", "4c", 0.377, 0.25, 0.7849]], "relaxed_in": "r²SCAN", "starting_structure": "a calculated one from the Materials Cloud three-dimensional crystals database, as copied in the data set Massive Atomic Diversity"}, "values": {"bulk_modulus_GPa": 21.7, "shear_modulus_GPa": 11.0, "young_modulus_GPa": 28.3, "poisson_ratio": 0.28, "elastically_stable": true, "elastic_constants_GPa": {"C11": 31.3, "C12": 16.7, "C13": 16.5, "C22": 39.7, "C23": 11.0, "C33": 35.7, "C44": 7.3, "C55": 13.8, "C66": 16.2}, "density_g_per_cm3": 4.47, "hydrostatic_bulk_modulus_GPa": 21.7, "bulk_modulus_bounds_GPa": [21.7, 21.7], "shear_modulus_bounds_GPa": [10.4, 11.6], "universal_anisotropy_index": 0.59, "bulk_over_shear_modulus": 1.97, "young_moduli_along_x_y_z_GPa": [20.0, 30.6, 26.8], "linear_compressibilities_along_x_y_z_per_TPa": [15.9, 14.0, 16.4], "longitudinal_sound_speed_km_per_s": 2.85, "transverse_sound_speed_km_per_s": 1.57, "mean_sound_speed_km_per_s": 1.75, "debye_temperature_K": 197, "minimum_lattice_thermal_conductivity_W_per_m_K": 0.48}, "ground_state": {"method": "r²SCAN", "program": "dft", "energy_above_hull_meV_per_atom": 0, "magnetic_order": "none"}, "run_times": {"this_property": ["r²SCAN relaxation in a fixed cell for the elastic constants, 6 runs (12 atoms, 80 k-points): from 7 s to 10 s (both of those: 4 steps) on 16 vCPUs (AMD EPYC), summing to 54 s.", "r²SCAN relaxation in a fixed cell for the elastic constants (12 atoms, 80 k-points, 3 steps): 17 s on 4 vCPUs (AMD EPYC).", "Together these used 16 vCPU-minutes."]}}